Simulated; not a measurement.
{"formula": "C9H10ClNO3", "space_group": "Cc", "property": "electric field gradients and quadrupole couplings", "method": {"name": "r²SCAN+rVV10", "program": "dft", "known_error": "In our tests on 74 crystals, 83 quadrupole couplings of various elements lay typically 10% from the measured ones, and within 25% four times in five, though small ones can be far off."}, "notes": ["The gradients are for atoms at rest. Vzz is the tensor's principal value of largest size. A coupling is the size of eQVzz/h, for the isotope's tabulated quadrupole moment Q (Stone, IAEA, INDC(NDS)-0833, 2021). A site's number counts its element's sites in the structure's order.", "Our tests had no ²H, and no ¹⁴N in a molecule. Where water or a CH₃, NH₃ or NH₄ group turns, a measured coupling is an average, and can be far smaller.", "The remaining notes are on the crystal's structure and ground state.", "In a crystal of molecules, the gap in r²SCAN+rVV10 was typically 35 to 45% narrower than by G₀W₀ in our tests."], "caution": "Some of these results are doubtful; see the notes after them.", "values": {"sites": {"C1": {"Vzz_1e21_V_per_m2": 3.87, "asymmetry": 0.41}, "C2": {"Vzz_1e21_V_per_m2": 2.19, "asymmetry": 0.84}, "C3": {"Vzz_1e21_V_per_m2": 3.05, "asymmetry": 0.12}, "C4": {"Vzz_1e21_V_per_m2": 2.42, "asymmetry": 0.96}, "C5": {"Vzz_1e21_V_per_m2": 2.99, "asymmetry": 0.11}, "C6": {"Vzz_1e21_V_per_m2": 3.16, "asymmetry": 0.07}, "C7": {"Vzz_1e21_V_per_m2": 4.42, "asymmetry": 0.2}, "C8": {"Vzz_1e21_V_per_m2": 3.12, "asymmetry": 0.11}, "C9": {"Vzz_1e21_V_per_m2": 2.96, "asymmetry": 0.15}, "H1": {"Vzz_1e21_V_per_m2": 3.17, "asymmetry": 0.16, "isotope": "2H", "quadrupole_coupling_size_MHz": 0.219, "highest_NQR_line_MHz": 0.173}, "H2": {"Vzz_1e21_V_per_m2": 2.85, "asymmetry": 0.06, "isotope": "2H", "quadrupole_coupling_size_MHz": 0.197, "highest_NQR_line_MHz": 0.151}, "H3": {"Vzz_1e21_V_per_m2": 2.85, "asymmetry": 0.06, "isotope": "2H", "quadrupole_coupling_size_MHz": 0.197, "highest_NQR_line_MHz": 0.151}, "H4": {"Vzz_1e21_V_per_m2": 3.39, "asymmetry": 0.15, "isotope": "2H", "quadrupole_coupling_size_MHz": 0.234, "highest_NQR_line_MHz": 0.185}, "H5": {"Vzz_1e21_V_per_m2": 3.53, "asymmetry": 0.13, "isotope": "2H", "quadrupole_coupling_size_MHz": 0.244, "highest_NQR_line_MHz": 0.191}, "H6": {"Vzz_1e21_V_per_m2": 2.82, "asymmetry": 0.07, "isotope": "2H", "quadrupole_coupling_size_MHz": 0.195, "highest_NQR_line_MHz": 0.15}, "H7": {"Vzz_1e21_V_per_m2": 3.35, "asymmetry": 0.16, "isotope": "2H", "quadrupole_coupling_size_MHz": 0.231, "highest_NQR_line_MHz": 0.183}, "H8": {"Vzz_1e21_V_per_m2": 2.67, "asymmetry": 0.02, "isotope": "2H", "quadrupole_coupling_size_MHz": 0.184, "highest_NQR_line_MHz": 0.139}, "H9": {"Vzz_1e21_V_per_m2": 2.86, "asymmetry": 0.06, "isotope": "2H", "quadrupole_coupling_size_MHz": 0.198, "highest_NQR_line_MHz": 0.151}, "H10": {"Vzz_1e21_V_per_m2": 2.9, "asymmetry": 0.05, "isotope": "2H", "quadrupole_coupling_size_MHz": 0.201, "highest_NQR_line_MHz": 0.153}, "O1": {"Vzz_1e21_V_per_m2": -13.6, "asymmetry": 0.59, "isotope": "17O", "quadrupole_coupling_size_MHz": 8.41, "highest_NQR_line_MHz": 2.38}, "O2": {"Vzz_1e21_V_per_m2": 15.8, "asymmetry": 0.98, "isotope": "17O", "quadrupole_coupling_size_MHz": 9.81, "highest_NQR_line_MHz": 2.6}, "O3": {"Vzz_1e21_V_per_m2": 16.2, "asymmetry": 0.9, "isotope": "17O", "quadrupole_coupling_size_MHz": 10.0, "highest_NQR_line_MHz": 2.69}, "N": {"Vzz_1e21_V_per_m2": -5.83, "asymmetry": 0.24, "isotope": "14N", "quadrupole_coupling_size_MHz": 2.88, "highest_NQR_line_MHz": 2.34}, "Cl": {"Vzz_1e21_V_per_m2": 35.6, "asymmetry": 0.03, "Vzz_axis": "towards a neighbouring C", "isotope": "35Cl", "quadrupole_coupling_size_MHz": 70.4, "highest_NQR_line_MHz": 35.2}}}, "structure": {"cell": {"a": 5.436, "b": 29.472, "c": 5.846, "beta": 108.9}, "sites": [["C", "4a", 0, 0.0523, 0], ["C", "4a", 0.0461, 0.1485, 0.1723], ["C", "4a", 0.0446, 0.1712, 0.9628], ["C", "4a", 0.1334, 0.0638, 0.27], ["C", "4a", 0.1876, 0.305, 0.6909], ["C", "4a", 0.188, 0.2821, 0.4827], ["C", "4a", 0.2451, 0.1123, 0.2752], ["C", "4a", 0.3658, 0.3394, 0.7858], ["C", "4a", 0.3664, 0.2942, 0.3689], ["H", "4a", 0.0297, 0.0594, 0.561], ["H", "4a", 0.049, 0.2961, 0.7815], ["H", "4a", 0.0495, 0.2551, 0.4082], ["H", "4a", 0.1447, 0.4588, 0.25], ["H", "4a", 0.1486, 0.4502, 0.547], ["H", "4a", 0.1834, 0.1619, 0.8732], ["H", "4a", 0.2763, 0.0039, 0.367], ["H", "4a", 0.3868, 0.1113, 0.1792], ["H", "4a", 0.3667, 0.3565, 0.9499], ["H", "4a", 0.3652, 0.277, 0.2045], ["O", "4a", 0.1381, 0.0496, 0.8663], ["O", "4a", 0.3463, 0.0347, 0.368], ["O", "4a", 0.4473, 0.4402, 0.8838], ["N", "4a", 0.2463, 0.4537, 0.4274], ["Cl", "4a", 0.4301, 0.1262, 0.584]], "relaxed_in": "r²SCAN+rVV10", "starting_structure": "a measured one from the Crystallography Open Database"}, "ground_state": {"method": "r²SCAN+rVV10", "program": "dft", "energy_above_hull_meV_per_atom": 227, "magnetic_order": "none"}, "notes_on_the_results": {"notes": ["Among the atoms of Cl, Vzz lies along 2 different directions.", "By Löwdin's projections, Cl's p orbital along the axis of Vzz holds 1.29 electrons, and the two across it 1.95 each on average. These counts move charge from anions to cations, so they compare only between sites with like neighbours, and to about 0.03 electron. In our tests such counts followed large changes of a gradient, but not always those of about 10%.", "Where the asymmetry is near 1, Vzz's sign and axis say little.", "The remaining notes are on the crystal's structure and ground state.", "Its volume ends 6% smaller than in the measured structure from which it began. The calculation leaves out thermal and zero-point expansion."]}, "run_times": {"this_property": ["r²SCAN+rVV10 single point with electric field gradients (48 atoms, 120 k-points): 32 s on 16 vCPUs (AMD EPYC).", "r²SCAN+rVV10 single point (48 atoms, 120 k-points): 42 s on 16 vCPUs (AMD EPYC).", "Together these used 20 vCPU-minutes."]}}